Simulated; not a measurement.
{"formula": "Ca2Hf7O16", "space_group": "R-3", "property": "point defect", "of": {"defect": "Sm on Ca's site"}, "method": {"name": "r²SCAN supercell at one k-point, searched from several starting structures in PBEsol, corrected for its size, and set against HSE06's band edges, with the 4f electrons of Sm held in the core, as many as Sm³⁺ has", "program": "VASP 6.6.1, with our DFT code for the band edges and the permittivity, and pydefect 0.10.1 for the correction", "known_error": "This sort of defect wasn't checked systematically, but donors' levels deeper than 0.1 eV were 0.4 eV from measured ones on average, and anion vacancies' 0.6 eV; any level at which the 4f shell of Sm gains or loses an electron is missing, and so is any charge that needs one; formation energies were 0.5 eV off for Schottky and Frenkel pairs, nearly all in halides, and a like calculation of neutral oxygen vacancies was 0.8 eV off."}, "notes": ["Charges from +1 to −1 were calculated, in a supercell of 75 atoms whose images lie 9.5 Å apart. There, at one mean-value k-point, away from Γ, VASP relaxed eleven defect structures with PBEsol, and then, with r²SCAN, the best at each charge that the defect held. A relaxation stops, often at its first step in the second functional, once it is predicted to gain under 4 meV more in the first or 8 meV in the second, and that gain is counted. One that runs out of steps may have up to 50 meV left. The size correction (after Kumagai and Oba) uses a static permittivity of 18.3 to 18.9 by axis.", "The 4f electrons of Sm are held in the core, so any band edge, level or trapping that they would bring is left out.", "This Sm has its usual valence at a charge of +1, so at −1 the last electrons may be trapped on the host's atoms beside it. Only the nearest neighbours are listed, so longer bonds may be left out. HSE06 often makes so wide a gap too narrow, by a few tenths of an eV or, in the widest, by over 2 eV, so levels may lie further from one edge or both than is given, and one just inside the true gap may be missed. The edges' error also passes into the formation energies of charged states, and of those with a shallow or localised carrier.", "The remaining notes are on the crystal's structure and ground state.", "The gap in r²SCAN is typically 20 to 30% too narrow, by our tests."], "caution": "Some of these results are doubtful; see the notes after them.", "structure": {"cell": {"a": 6.327, "c": 26.355}, "sites": [["Ca", "6c", 0, 0, 0.3333], ["Hf", "3a", 0, 0, 0], ["Hf", "18f", 0.0016, 0.3725, 0.8859], ["O", "6c", 0, 0, 0.238], ["O", "6c", 0, 0, 0.4263], ["O", "18f", 0.0076, 0.2882, 0.9596], ["O", "18f", 0.0135, 0.2876, 0.1361]], "relaxed_in": "r²SCAN", "starting_structure": "a calculated one from the Materials Project"}, "values": {"host_band_gap_eV": 5.98, "stable_charges": null, "transition_levels": [{"charges": "+1/0", "above_valence_band_eV": null, "below_conduction_band_eV": null}], "formation_energy_with_fermi_level_at_valence_band_top_eV": {"+1": -4.45, "0": null}, "formation_energy_with_fermi_level_in_mid_gap_eV": -1.46, "growth_for_these_energies": {"favours_the_defect": "most", "chemical_potentials_from_elements_at_0_K_eV": {"Sm": -1.14, "Ca": -1.19}, "in_equilibrium_with": ["solid HfO₂ from the Materials Project", "solid CaHfO₃ from the Materials Project", "solid Hf₆O (structure by analogy)", "solid Sm₂Hf₂O₇ from the Materials Project"]}}, "ground_state": {"method": "r²SCAN", "program": "our DFT code", "energy_above_hull_meV_per_atom": 3, "magnetic_order": "none"}, "notes_on_the_results": {"notes": ["Aligned by the mean electrostatic potential, HSE06's valence-band top lies 0.70 eV below r²SCAN's, and its conduction-band bottom 0.42 eV above r²SCAN's, whose gap is 4.86 eV with the supercell's settings. These values leave out spin–orbit coupling, which hardly changes the ground state's gap. Unless it is said below, a deep level stays put while those edges move, so its depth changes by that edge's shift.", "The level (+1/0) isn't settled: at a charge of 0, the search for a trapped electron found only one that has at most a quarter of its orbital on any one atom, and whose depth this method can't give.", "At a charge of +1, it has 8 O at 2.44 to 2.52 Å, where Ca had 8 O at 2.45 to 2.55 Å. At a charge of −1, it has 8 O at 2.40 to 2.52 Å, where Ca had 8 O at 2.45 to 2.55 Å.", "These energies put the crystal 3 meV per atom above its competing phases of other formulas, which is within the functional's error, so it is taken as level with them, which narrows the chemical potentials' range or fixes them.", "These further numbers aren't settled. A state at a charge of 0 isn't counted, since a carrier might trap itself more deeply. If it is counted, then by r²SCAN's own states, at +1, 0 and −1, the metastable (+1/0) lies 1.18 eV below the conduction-band bottom. At a charge of 0 the search for a trapped electron found one that is bound by 1.31 eV, but only 12% of it lies on its leading atom. The distortion that traps the electron costs 1.21 eV, so that its light would peak at 3.46 eV.", "At a charge of −1, but for the move of the conduction-band bottom to HSE06's, electrons are bound hardly more deeply than in the perfect crystal, if at all, and may lie on the host. So that charge isn't counted. Whether a charge more negative than 0 is stable isn't known, since that turns on an energy that this method can't give.", "These numbers aren't settled, and are only for information. The charges that came out stable are +1 and −1. With the Fermi level at the valence-band top, the formation energy came out at 1.47 eV or less at a charge of 0 and 4.79 eV at −1. A bound isn't a run's energy, but that of the next charge with a weakly bound carrier added. Counted from the valence-band top, the runs put the level (+1/−1) at 4.62 eV.", "O₂ is taken as no richer than at 1000 K and 1 bar, and all else is at 0 K. With the Fermi level less than 4.45 eV above the valence-band top its energy is below zero, so it would form until it had pushed the Fermi level back."]}, "run_times": {"this_property": ["Our DFT code, r²SCAN single point (25 atoms, 32 k-points): 12 s on 4 vCPUs (Intel Xeon 6975P-C).", "Our DFT code, HSE06 single point with band energies (25 atoms, 25 k-points, bands at 2 k-points): 86 s on 16 vCPUs (AMD EPYC).", "Our DFT code, r²SCAN single point with band energies (25 atoms, 81 k-points, bands at 4 k-points): 24 s on 4 vCPUs (Intel Xeon 6975P-C).", "Our DFT code, r²SCAN DFPT Γ-point phonons, permittivity and Born charges with their ground state (25 atoms, 32 k-points, further k-points of its own for the field's response): 3.0 min on 4 vCPUs (AMD EPYC 9R45).", "pydefect, finite-size charge corrections, 17 runs: 2 to 4 s each on 4 vCPUs (AMD EPYC), summing to 41 s.", "Its runs, timed or not, include those on the perfect crystal, and any on an element, but not those behind its hull of competing phases."]}}